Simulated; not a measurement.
{"material": "amorphous SiO₂/largely crystalline HfO₂ with an oxide layer of 50% Al and 50% Ho, at 10.9×10¹⁴ cations/cm²", "family": "thinner and thicker dipole layers between amorphous silica and largely crystalline hafnia", "design": {"dopant": "Al", "codopant": "Ho", "share": 50, "cations": 12}, "added_cations_1e14_per_cm2": {"Al": 5.44, "Ho": 5.44}, "method": "Learned potentials made this structure. NEP89 quenched the two films, and PET-MAD relaxed them, and then, with every mass set to 25 u, melted the middle of the stack at 5000 K, held it at 3200 K for 4.5 ps, cooled it to 1400 K in 9 ps and then to 100 K, and relaxed it. r²SCAN in our DFT code at 500 eV (PAW, Γ point, dipole correction) then relaxed it for up to 12 steps, towards 0.12 eV/Å. Atoms tagged 0 stayed where the potentials put them, and those tagged 2 moved as one body. The undoped stacks' and crystalline oxides' values were calculated beforehand in our DFT code, with the same PAW files. A threshold shift is the vacuum step of a blank, which is the same stack with a layer of HfO₂, less this stack's. The learned potential is poor for open 4f shells, so it melted Y in place of Ho, and only the DFT relaxation tells the two apart. There Ho is trivalent, with its 4f electrons held in the core, so their levels are left out of the gap. The blank's layer has as many cations as this one. What HSE06 adds to the blank is taken from a blank with eight. No cell was tested for whether bonds still join the silica to the hafnia.", "check_against_measurements": "At this dose the method failed its check. With La, Al and Y, mean shifts from the blank were 0.37 V off, where predicting no shift gives 0.29, though the three came out in the measured order. From the stack with no layer, which wasn't the check's zero, they were 0.20 V off. The measured values were interpolated or scaled from other doses, and the other elements and quantities are unchecked at this one. Measured with Al alone, in other stacks: +40 mV for each 10¹⁴/cm² (Suarez-Segovia et al., IEEE Electron Device Letters), and +0.12 V for 0.56 nm of its oxide (Zheng et al., IEEE Transactions on Electron Devices, 2022). No measured shift was compared for Ho.", "limits": "There is no silicon channel, gate metal or fixed charge, and the layer was put at the interface by hand. The potentials have no explicit long-range electrostatics. PET-MAD's energies favour large dipoles more than r²SCAN's do, so it probably exaggerates differences between layers. The slab's free faces can set its gap. The melt's height is fixed by an assumed volume for each oxide, which the added thickness mostly repeats.", "note": "This is one small glass. Its step scatters from glass to glass by 0.6 to 1.2 V, depending on the layer, so only the mean of many is a prediction. A state's shares are as our DFT code divides it among the atoms, and another division would give other shares.", "caution": "Some of these results are doubtful; see the notes after them.", "zero_of_the_shifts": "The blank only adds HfO₂ to HfO₂, which should shift nothing, yet its vacuum step lies 0.41 ± 0.05 V from that of the stack with no layer, for an unknown cause. So the zero of these shifts is unsure by about that much, and those from the blank were mostly more negative than the measured ones. This layer's mean shift is negative from the blank and positive from the stack with no layer, so the calculation doesn't show which way it moves a threshold.", "threshold_shift_of_all_cells_V": {"mean": -0.282, "standard_error": 0.087, "cells": 128, "mean_from_the_stack_with_no_layer": 0.128}, "r2SCAN": {"vacuum_step_hafnia_less_silica_eV": -1.567, "slab_gap_eV": 4.34, "highest_filled_state_shares": {"Si": 0.0, "O": 0.96, "Hf": 0.04, "Ho": 0.0, "Al": 0.0}, "lowest_empty_state_shares": {"Si": 0.0, "O": 0.39, "Hf": 0.61, "Ho": 0.0, "Al": 0.0}, "threshold_shift_V": -0.037, "largest_force_left_eV_per_angstrom": 0.122, "dopants": {"Al": {"effective_coordination_number": 4.18, "oxygen_bond_angstrom": 1.79, "share_of_its_oxygens_on_Si": 0.52, "share_of_its_oxygens_on_Hf": 0.43}, "Ho": {"effective_coordination_number": 5.42, "oxygen_bond_angstrom": 2.254, "share_of_its_oxygens_on_Si": 0.48, "share_of_its_oxygens_on_Hf": 0.4}}, "Si_O_Si_bridges": 36, "oxygens_on_one_Si": 24, "O_O_bonds": 0}, "structure_from_the_learned_potentials": {"cell_angstrom": [10.5, 10.5, 30.0], "elements": "Si Si Si O Si O Si O O O O Si Si Si Si O O Si O Si Si O O Si O Si O O Si O O Si O Si O Si Si O Si Si Si O O O O O O O O Si O O O O Si O O O O O O O O O O O O O O O O O O Hf Hf O O O O O O O O O Hf O O O O O O O O Hf O O O Hf O Hf O O Hf O Hf Hf Hf O O O Hf O O Hf Hf O O Hf O O Hf Hf O O O Hf Hf O O Hf Hf O Hf O O O O Hf Hf O O Hf O O O Ho O Ho O Ho O O Ho O O O Al O O O O O Ho Ho O O Al Al O O Al Al Al O", "tags": "101111000111011101011101101001101000010001110000010101001001000001010111211112112111222122212111221211221122222222112222112121111211212112121221111111111111111111111111111111", "positions_angstrom": [[4.418, 7.003, 10.785], [4.583, 10.281, 6.26], [9.269, 8.798, 12.05], [0.822, 1.786, 11.336], [9.306, 1.973, 13.93], [8.09, 3.817, 10.28], [7.96, 3.932, 8.645], [3.571, 0.845, 5.502], [2.392, 4.998, 7.764], [3.32, 4.315, 16.399], [5.715, 6.782, 9.825], [5.511, 5.516, 19.231], [2.43, 1.911, 6.018], [1.743, 2.108, 12.663], [4.989, 1.586, 10.503], [3.475, 0.879, 10.212], [4.439, 0.126, 7.862], [10.034, 5.762, 16.261], [9.932, 1.533, 7.518], [8.394, 5.075, 11.3], [9.823, 1.139, 11.32], [4.666, 8.434, 11.59], [4.771, 2.489, 9.04], [5.738, 10.064, 17.834], [5.003, 2.399, 11.911], [3.667, 1.329, 8.664], [3.109, 6.703, 9.866], [2.744, 3.464, 5.59], [8.448, 7.494, 6.816], [0.206, 7.29, 16.114], [0.216, 9.722, 17.001], [3.612, 7.319, 6.547], [8.366, 2.972, 14.722], [7.721, 10.218, 6.078], [0.664, 5.128, 5.898], [2.115, 6.365, 8.595], [6.062, 6.389, 8.285], [9.886, 4.904, 17.636], [2.249, 4.91, 6.139], [8.604, 1.15, 8.372], [9.87, 1.815, 5.914], [2.459, 3.552, 12.606], [9.952, 8.185, 10.72], [8.542, 6.228, 10.118], [9.361, 3.34, 5.577], [0.924, 1.578, 5.449], [7.606, 2.42, 8.187], [9.434, 7.773, 8.094], [8.337, 8.736, 5.776], [9.771, 7.106, 9.535], [4.711, 6.505, 7.425], [4.813, 2.597, 14.594], [7.852, 10.403, 7.691], [8.87, 1.959, 12.356], [9.651, 4.77, 6.32], [9.295, 4.494, 7.893], [0.655, 6.307, 9.282], [6.132, 10.405, 5.733], [3.072, 6.178, 5.49], [7.191, 5.38, 12.4], [4.128, 8.732, 5.96], [7.008, 7.414, 7.51], [8.808, 6.131, 5.986], [6.715, 4.896, 8.275], [2.352, 7.602, 7.556], [9.996, 10.221, 12.072], [8.712, 0.802, 5.335], [9.662, 8.009, 13.458], [2.51, 1.845, 7.646], [9.125, 0.936, 9.886], [7.632, 8.791, 12.131], [9.749, 4.98, 12.131], [8.654, 1.649, 24.592], [2.567, 6.922, 20.515], [8.186, 10.435, 20.58], [5.466, 5.486, 17.642], [4.267, 6.02, 12.082], [8.624, 3.4, 22.638], [0.594, 4.81, 15.464], [6.994, 1.41, 20.737], [0.97, 8.635, 24.665], [1.96, 1.152, 20.684], [5.305, 4.191, 20.111], [2.297, 5.036, 20.827], [4.779, 5.137, 23.122], [8.658, 8.641, 24.601], [8.621, 10.388, 22.646], [0.759, 3.242, 19.547], [5.898, 3.39, 22.825], [3.408, 1.642, 24.604], [8.627, 6.899, 22.636], [9.821, 1.406, 21.048], [0.654, 6.893, 22.836], [2.68, 3.106, 20.459], [2.386, 1.696, 16.299], [9.629, 5.287, 20.928], [3.41, 8.632, 24.592], [7.368, 6.89, 24.218], [1.716, 7.079, 18.708], [10.034, 5.145, 23.123], [4.685, 8.819, 21.01], [3.391, 2.92, 18.623], [7.363, 3.395, 24.218], [3.375, 6.871, 22.644], [8.705, 7.065, 20.375], [0.708, 10.172, 20.216], [10.034, 8.64, 23.135], [3.369, 10.394, 22.647], [3.37, 3.381, 22.638], [3.408, 5.128, 24.598], [10.035, 1.643, 23.13], [0.968, 1.643, 24.66], [0.965, 5.143, 24.656], [7.366, 10.392, 24.226], [1.893, 8.365, 17.248], [7.97, 3.228, 19.12], [0.646, 3.393, 22.839], [2.119, 10.388, 24.235], [6.219, 8.638, 24.65], [0.648, 10.39, 22.852], [5.892, 2.374, 19.443], [4.199, 2.552, 16.539], [6.213, 5.141, 24.647], [1.677, 9.31, 15.06], [8.655, 5.149, 24.589], [0.719, 0.692, 15.729], [3.589, 10.401, 20.39], [6.817, 6.347, 19.793], [4.408, 1.753, 20.96], [2.118, 6.884, 24.229], [8.828, 9.231, 17.437], [2.268, 9.83, 18.708], [4.778, 1.642, 23.128], [9.861, 8.703, 21.03], [6.216, 1.648, 24.651], [7.287, 8.636, 20.603], [8.546, 5.788, 15.618], [4.786, 8.636, 23.125], [9.46, 3.341, 20.366], [5.894, 10.392, 22.841], [9.555, 10.361, 19.083], [2.118, 3.389, 24.227], [5.9, 6.887, 22.827], [5.358, 10.43, 16.293], [10.221, 2.126, 16.824], [3.825, 7.479, 13.855], [2.025, 8.848, 20.986], [1.299, 3.563, 17.377], [5.471, 8.558, 18.299], [7.595, 7.025, 14.125], [5.013, 5.709, 14.731], [6.04, 0.381, 10.687], [0.959, 4.912, 13.326], [7.756, 9.0, 15.716], [0.525, 2.33, 13.867], [2.809, 1.002, 13.156], [5.783, 7.955, 19.922], [9.488, 0.545, 14.67], [4.867, 0.544, 18.817], [6.058, 2.622, 17.4], [3.349, 7.306, 16.255], [1.704, 6.925, 13.586], [5.263, 4.357, 13.053], [8.296, 3.359, 16.858], [4.427, 6.623, 19.797], [8.996, 7.617, 18.501], [4.51, 1.395, 13.365], [6.031, 9.591, 11.888], [7.295, 10.406, 18.21], [5.801, 8.184, 14.258], [6.273, 9.688, 14.979], [4.294, 5.786, 16.36], [0.659, 8.007, 14.462], [5.686, 0.059, 13.448]]}, "structure_after_r2SCAN": {"cell_angstrom": [10.5, 10.5, 30.0], "elements": "Si Si Si O Si O Si O O O O Si Si Si Si O O Si O Si Si O O Si O Si O O Si O O Si O Si O Si Si O Si Si Si O O O O O O O O Si O O O O Si O O O O O O O O O O O O O O O O O O Hf Hf O O O O O O O O O Hf O O O O O O O O Hf O O O Hf O Hf O O Hf O Hf Hf Hf O O O Hf O O Hf Hf O O Hf O O Hf Hf O O O Hf Hf O O Hf Hf O Hf O O O O Hf Hf O O Hf O O O Ho O Ho O Ho O O Ho O O O Al O O O O O Ho Ho O O Al Al O O Al Al Al O", "tags": "101111000111011101011101101001101000010001110000010101001001000001010111211112112111222122212111221211221122222222112222112121111211212112121221111111111111111111111111111111", "positions_angstrom": [[4.411, 7.085, 10.717], [4.583, 10.281, 6.26], [9.3, 8.879, 11.941], [0.815, 1.862, 11.209], [9.274, 2.122, 13.835], [8.091, 3.864, 10.276], [7.96, 3.932, 8.645], [3.571, 0.845, 5.502], [2.392, 4.998, 7.764], [3.464, 4.67, 16.065], [5.725, 6.788, 9.818], [5.67, 5.906, 18.96], [2.43, 1.911, 6.018], [1.725, 2.283, 12.503], [5.007, 1.638, 10.472], [3.48, 0.905, 10.222], [4.439, 0.126, 7.862], [10.129, 6.097, 16.036], [9.932, 1.533, 7.518], [8.452, 5.137, 11.247], [9.845, 1.171, 11.269], [4.604, 8.554, 11.426], [4.771, 2.489, 9.04], [5.846, 10.456, 17.5], [5.012, 2.602, 11.777], [3.667, 1.329, 8.664], [3.104, 6.708, 9.847], [2.744, 3.464, 5.59], [8.448, 7.494, 6.816], [0.304, 7.603, 15.854], [0.414, 10.049, 16.75], [3.612, 7.319, 6.547], [8.334, 3.194, 14.517], [7.721, 10.218, 6.078], [0.664, 5.128, 5.898], [2.115, 6.365, 8.595], [6.062, 6.389, 8.285], [10.068, 5.269, 17.432], [2.249, 4.91, 6.139], [8.604, 1.15, 8.372], [9.87, 1.815, 5.914], [2.409, 3.722, 12.388], [10.04, 8.26, 10.646], [8.564, 6.296, 10.092], [9.361, 3.34, 5.577], [0.924, 1.578, 5.449], [7.606, 2.42, 8.187], [9.434, 7.773, 8.094], [8.337, 8.736, 5.776], [9.808, 7.14, 9.517], [4.711, 6.505, 7.425], [4.87, 2.921, 14.396], [7.852, 10.403, 7.691], [8.857, 1.979, 12.272], [9.651, 4.77, 6.32], [9.295, 4.494, 7.893], [0.66, 6.295, 9.282], [6.132, 10.405, 5.733], [3.072, 6.178, 5.49], [7.286, 5.525, 12.341], [4.128, 8.732, 5.96], [7.008, 7.414, 7.51], [8.808, 6.131, 5.986], [6.715, 4.896, 8.275], [2.352, 7.602, 7.556], [10.077, 10.28, 12.061], [8.712, 0.802, 5.335], [9.664, 8.074, 13.338], [2.51, 1.845, 7.646], [9.12, 0.894, 9.871], [7.681, 8.897, 11.951], [9.829, 4.993, 12.017], [8.819, 2.066, 24.196], [2.709, 7.334, 20.165], [8.337, 10.844, 20.201], [5.635, 5.806, 17.378], [4.283, 6.134, 12.044], [8.788, 3.816, 22.241], [0.652, 5.129, 15.191], [7.114, 1.785, 20.37], [1.134, 9.052, 24.269], [2.098, 1.54, 20.266], [5.455, 4.613, 19.877], [2.44, 5.455, 20.482], [4.943, 5.554, 22.726], [8.822, 9.058, 24.205], [8.786, 10.805, 22.249], [0.936, 3.649, 19.201], [6.063, 3.807, 22.429], [3.573, 2.058, 24.208], [8.791, 7.316, 22.24], [9.96, 1.834, 20.648], [0.818, 7.31, 22.44], [2.813, 3.518, 20.133], [2.502, 2.031, 16.102], [9.801, 5.716, 20.549], [3.574, 9.049, 24.196], [7.532, 7.307, 23.822], [1.842, 7.459, 18.369], [10.199, 5.562, 22.727], [4.838, 9.23, 20.635], [3.588, 3.363, 18.324], [7.527, 3.812, 23.822], [3.539, 7.287, 22.248], [8.868, 7.49, 19.976], [0.862, 10.57, 19.738], [10.199, 9.057, 22.739], [3.533, 10.811, 22.251], [3.534, 3.798, 22.242], [3.572, 5.545, 24.202], [10.199, 2.059, 22.734], [1.132, 2.06, 24.264], [1.129, 5.56, 24.26], [7.53, 10.809, 23.83], [2.071, 8.716, 16.896], [8.075, 3.678, 18.814], [0.811, 3.809, 22.443], [2.283, 10.805, 23.839], [6.383, 9.055, 24.253], [0.812, 10.807, 22.456], [6.036, 2.81, 19.126], [4.323, 2.883, 16.34], [6.378, 5.558, 24.251], [1.792, 9.558, 14.779], [8.819, 5.566, 24.192], [0.873, 1.048, 15.489], [3.734, 10.802, 20.02], [6.977, 6.753, 19.465], [4.544, 2.161, 20.599], [2.282, 7.301, 23.832], [8.95, 9.666, 17.004], [2.484, 10.193, 18.316], [4.942, 2.059, 22.732], [10.018, 9.126, 20.614], [6.38, 2.064, 24.255], [7.44, 9.043, 20.246], [8.603, 6.01, 15.478], [4.95, 9.053, 22.729], [9.621, 3.778, 19.988], [6.058, 10.808, 22.445], [9.653, 10.797, 18.682], [2.283, 3.805, 23.83], [6.064, 7.304, 22.431], [5.385, 10.77, 15.977], [10.368, 2.516, 16.533], [3.88, 7.696, 13.637], [2.162, 9.274, 20.6], [1.428, 3.942, 17.052], [5.563, 8.96, 17.976], [7.527, 7.217, 14.001], [5.378, 6.079, 14.541], [6.048, 0.438, 10.649], [1.078, 5.207, 13.078], [7.692, 9.155, 15.438], [0.505, 2.443, 13.717], [2.807, 1.242, 13.109], [5.941, 8.356, 19.577], [9.446, 0.751, 14.702], [4.999, 0.986, 18.449], [6.222, 3.009, 17.084], [3.528, 7.592, 15.924], [1.782, 7.215, 13.3], [5.415, 4.542, 12.928], [8.401, 3.79, 16.575], [4.58, 7.024, 19.471], [9.079, 8.079, 18.102], [4.512, 1.668, 13.242], [6.022, 9.653, 11.889], [7.408, 10.797, 17.801], [5.835, 8.586, 13.729], [6.293, 9.973, 14.705], [4.493, 6.095, 16.094], [0.735, 8.271, 14.199], [5.743, 0.414, 13.276]]}, "notes_on_the_results": {"known_limit": "Where our DFT code holds a lanthanide's 4f shell in the core, it uses pslibrary's PAW files with an added f projector. That projector was set by agreement with VASP, so a repeat in VASP isn't wholly independent. "}, "run_times": ["melt and quench of 2 cells with the learned potential PET-MAD, 64 runs (174 atoms): 2,247 to 5,195 s each on 4 vCPUs (AMD EPYC, Intel Xeon).", "r²SCAN relaxation in our DFT code, 128 runs (174 atoms): 154 to 872 s each on 16 vCPUs (AMD EPYC, Intel Xeon).", "HSE06 single point in our DFT code, 4 runs (174 atoms): 819 to 1,365 s each on 16 vCPUs (AMD EPYC, Intel Xeon)."]}